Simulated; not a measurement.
{"formula": "C32H34Cl4O6W2", "space_group": "P-1", "property": "band gap", "method": {"name": "HSE06, without phonons or spin–orbit coupling, but for the values that name the coupling", "program": "dft", "known_error": ""}, "notes": ["The change that spin–orbit coupling makes to the gap is from HSE06 made self-consistent with it.", "Coordinates of k are in the reciprocal axes of the conventional cell."], "structure": {"cell": {"a": 6.549, "b": 11.34, "c": 11.475, "alpha": 88.45, "beta": 84.5, "gamma": 85.25}, "sites": [["W", "2i", 0.0946, 0.2522, 0.2229], ["H", "2i", -0.0286, 0.1109, 0.7802], ["H", "2i", 0.1415, 0.7526, 0.1558], ["H", "2i", 0.1851, 0.3658, 0.4993], ["H", "2i", 0.252, 0.4873, 0.4083], ["H", "2i", 0.2031, 0.1603, 0.5108], ["H", "2i", 0.2989, 0.0304, 0.4366], ["H", "2i", 0.3139, 0.5385, 0.2194], ["H", "2i", 0.3327, 0.8055, 0.9898], ["H", "2i", 0.3752, 0.484, 0.077], ["H", "2i", 0.3584, 0.9933, 0.828], ["H", "2i", 0.4333, 0.9592, 0.2658], ["H", "2i", 0.4419, 0.4021, 0.4794], ["H", "2i", 0.4997, 0.3183, 0.9737], ["H", "2i", 0.3998, -0.0016, 0.1179], ["H", "2i", 0.4141, 0.1743, 0.9781], ["H", "2i", 0.4273, 0.5015, 0.8306], ["H", "2i", 0.4684, 0.1175, 0.5], ["C", "2i", 0.0139, 0.0432, 0.0371], ["C", "2i", 0.051, 0.7935, 0.2303], ["C", "2i", 0.0308, 0.6623, 0.9093], ["C", "2i", 0.042, 0.121, 0.1056], ["C", "2i", 0.0909, 0.8538, 0.6862], ["C", "2i", 0.0998, 0.6282, 0.6915], ["C", "2i", 0.3026, 0.3974, 0.435], ["C", "2i", 0.3307, 0.1209, 0.4528], ["C", "2i", 0.3457, 0.3173, 0.3331], ["C", "2i", 0.3616, 0.1908, 0.3417], ["C", "2i", 0.3949, 0.3513, 0.2129], ["C", "2i", 0.4146, 0.4747, 0.167], ["C", "2i", 0.4203, 0.146, 0.2273], ["C", "2i", 0.4379, 0.2451, 0.1469], ["C", "2i", 0.4752, 0.0204, 0.1944], ["C", "2i", 0.5079, 0.233, 0.0198], ["O", "2i", 0.0962, 0.6144, 0.9893], ["O", "2i", 0.1835, 0.9217, 0.6318], ["O", "2i", 0.2157, 0.5604, 0.6422], ["Cl", "2i", 0.1878, 0.7614, 0.3566], ["Cl", "2i", 0.1924, 0.2654, 0.7556]], "relaxed_in": "r²SCAN+rVV10", "starting_structure": "a measured one from the Crystallography Open Database"}, "values": {"band_gap_eV": 3.04, "gap_type": "indirect, but nearly direct", "valence_top_at": "zone-boundary point k = (0, 0, 0.5)", "conduction_bottom_at": "zone-boundary point k = (0.5, 0.5, 0.5)", "least_direct_gap_eV": 3.06, "least_direct_gap_at": "zone-boundary point k = (0.5, 0.5, 0.5)", "band_gap_with_spin_orbit_eV": 3.03, "least_direct_gap_with_spin_orbit_eV": 3.05}, "ground_state": {"method": "r²SCAN+rVV10", "program": "dft", "energy_above_hull_meV_per_atom": 262, "band_gap_eV": 2.34, "band_gap_with_spin_orbit_eV": 2.34, "magnetic_order": "none"}, "run_times": {"this_property": ["HSE06 single point with band energies, 2 runs (78 atoms): 30 s (6 k-points, bands at 2 k-points) and 48 s (8 k-points, bands at 4 k-points) on 32 vCPUs (Intel Xeon).", "HSE06+SOC single point with band energies (78 atoms, 6 k-points, bands at 2 k-points): 2.0 min on 32 vCPUs (Intel Xeon).", "Together these used 1.8 vCPU-hours."]}}